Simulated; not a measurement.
{"title": "On α-AlF₃(01-12) at its sixfold site, one Al atom takes 3 OH in exchange for the surface's halide", "sort": "ligand exchange", "process": "A model of a step in thermal atomic layer etching. Materials and reagents are varied systematically, so this pair needn't be a known or workable etch.", "surface": "α-AlF₃(01-12) at its sixfold site. The reacting atom is one of the top Al atoms, chosen for its bonds to F. It starts with 6 F as neighbours, of which 1 F is terminal.", "notation": "Each energy is that of its equation's right side less the left, so it's negative where energy is released. What isn't in square brackets is a gas.", "series": [{"series": "On fluorides and fluorinated surfaces, a metal atom takes 3 OH in exchange for the surface's halide", "what_changes": "the surface", "here": "α-AlF₃(01-12) at its sixfold site"}, {"series": "On surfaces of AlF₃, a metal atom takes 3 OH in exchange for the surface's halide", "what_changes": "the face or the site", "here": "α-AlF₃(01-12) at its sixfold site"}, {"series": "On α-AlF₃(01-12) at its sixfold site, one Al atom takes 3 of an anionic ligand in exchange for the surface's halide", "what_changes": "the ligand", "here": "OH"}, {"series": "On α-AlF₃(01-12) at its sixfold site, one Al atom takes one OH after another", "what_changes": "their number", "here": 3}, {"series": "On fluorides and fluorinated surfaces, a metal atom takes as many OH as its valence", "what_changes": "the surface", "here": "α-AlF₃(01-12) at its sixfold site"}], "method": {"slab": "The slab was cut from the crystal, at r²SCAN+rVV10's lattice, as a stoichiometric and nonpolar one whose ending the learned potential PET-MAD chose. Both its sides were relaxed in r²SCAN+rVV10 before its lowest atoms were held. For this record DFT relaxed all but the 56 held atoms of the slab's 192 (Al₄₈F₁₄₄), in a periodic cell of 13.87 by 13.87 Å at 88° (1.92 nm²) that is 30 Å high.", "dft": "Plane-wave PAW DFT in our DFT code, with a cutoff of 570 eV (around which the plane waves fade out), the Γ point alone, Gaussian smearing of 0.02 eV and a dipole correction. Each gas is one molecule in a box, at the same cutoff. Structures were converged on r²SCAN+rVV10's own forces, to 0.03 eV/Å unless a doubt says otherwise, by our optimiser, in which a learned potential only chooses the next point. Each energy is then a single point with a search for lower electronic states, magnetic ones included. The values in HSE06-D3(BJ), rev-vdW-DF2, RPBE and ωB97M-V are such single points on r²SCAN+rVV10's structures, and not those methods' own minima or saddles. RPBE has no dispersion term, so can put a state that dispersion binds, as it does a large adsorbed molecule, far too high.", "search": "Each changed surface was searched with the potential PET-MAD-S 1.6, learned from r²SCAN without spin, with D3(BJ) added, in 432 to 528 relaxations from random starts, short hot dynamics, ligands placed anew and hops of anions. Only forms in which every ligand is whole and bonded to the reacting atom, and no other metal atom has moved by over 1.6 Å, were counted. Those counts include a deeper search, from new starts and with more moves of anions, for the surface with 2 OH on its Al atom and 2 F fewer, the surface with 3 OH on its Al atom and 3 F fewer and the surface without its Al atom and 3 F. For the surface without its Al atom and 3 F, with its other metal atoms free to change sites, DFT also relaxed a form that was found from another start. The vacancy was also searched without the limit on moves. More starts were then made from these states' forms and their relatives' (with other ligands, or more or fewer, on this slab or a like one), and most were first relaxed and ranked with a second learned potential. Such a start led DFT to the given form of [the surface without its Al atom and 3 F, with its other metal atoms free to change sites]. This record's counts and times leave out that ranking, and the starts that weren't kept. Molecules' shapes and spins were searched with the learned potential OrbMol-v2. DFT relaxed the lowest one or few of each, and its own lowest is given. A lower form may exist.", "crystal": "The bulk crystal is AlF₃ in the space group R-3c, relaxed in r²SCAN+rVV10, with a 5×5×5 mesh of k-points."}, "known_errors": ["This sort missed our check against the temperatures at which chlorosilanes and TiCl₄ begin to etch fluoride powders, which tests only an order. Over 17 cases, the energy of an atom's whole removal from one flat face in r²SCAN+rVV10 put 28 of 38 like pairs (74%) in the measured order, where the mark was 75% and chance gives 50%. Those cases rest on seven slabs, and no other ligand or sort of surface was tested.", "A search with twice the effort and another seed led DFT to a form of one of the changed surfaces over 0.1 eV lower in 11 of 46 repeated cases (by up to 1.33 eV). Those repeats were made without any deeper search. On halides, slabs with 1.5 to 2.1 times the atoms changed 12 cases' energies by 0.076 eV on average (2.1% of their mean size), and by at most 0.22. VASP, on the same structures and where it found the same total moments, changed 26 cases' energies by 0.035 eV on average (1.3% of their mean size), and by at most 0.18. A finer k-mesh changed 24 cases' energies by 0.007 eV on average (0.2% of their mean size), and by at most 0.08.", "With two or more ligands on the atom, one search alone can miss a far lower form. ", "Molecules and crystals passed our check of the changes between like cases, against measured or tabulated enthalpies, which include the vibrations that these energies lack. r²SCAN+rVV10's mean errors, with their shares of the enthalpies' mean size, were 0.17 eV (5%) for 19 sublimations of halides, 0.10 eV (9%) for 13 gaseous dimers and adducts, 0.31 eV (33%) for 9 gas reactions that each exchange two to four F for Cl (half of it from InF₃ alone) and 0.33 eV (35%) for 4 reactions that form gaseous acetylacetonates. In the first two groups its values mostly lie above the enthalpies. On r²SCAN+rVV10's structures the four shares were 4, 8, 50 and 52% in HSE06-D3(BJ); 11, 10, 39 and 46% in rev-vdW-DF2; 43, 42, 41 and 53% in RPBE; 4, 5, 35 and 24% in ωB97M-V.", "Energies are electronic ones, extrapolated to no smearing, with no zero-point, thermal or entropy terms and no spin–orbit coupling. They hold for this slab and coverage, and the slab's size wasn't varied for this case.", "These are differences between minima. No barrier was calculated, nor any decomposition of the ligands, and each gas is the one written molecule, though some would condense or form larger ones."], "values": [{"quantity": "energy to take up the last ligand from its acid", "definition": "[the surface with 2 OH on its Al atom and 2 F fewer] + H₂O → [the surface with 3 OH on its Al atom and 3 F fewer] + HF", "eV": {"r²SCAN+rVV10": 0.15, "HSE06-D3(BJ)": 0.18, "rev-vdW-DF2": 0.13, "RPBE": 0.37, "ωB97M-V": 0.16}, "agreement": "The 4 methods with dispersion agree on the sign, and span 0.05 eV, or 33% of r²SCAN+rVV10's value. RPBE, without dispersion, has the same sign as r²SCAN+rVV10."}, {"quantity": "energy for the atom to leave with its ligands", "definition": "[the surface with 3 OH on its Al atom and 3 F fewer] → [the surface without its Al atom and 3 F] + Al(OH)₃", "eV": {"r²SCAN+rVV10": 6.83, "HSE06-D3(BJ)": 6.35, "rev-vdW-DF2": 5.94, "RPBE": 4.02, "ωB97M-V": 6.61}, "agreement": "The 4 methods with dispersion agree on the sign, and span 0.89 eV, or 13% of r²SCAN+rVV10's value. RPBE, without dispersion, has the same sign as r²SCAN+rVV10."}, {"quantity": "energy for the atom to leave as its plain halide", "definition": "[the starting surface] → [the surface without its Al atom and 3 F] + AlF₃", "eV": {"r²SCAN+rVV10": 5.76, "HSE06-D3(BJ)": 5.3, "rev-vdW-DF2": 4.82, "RPBE": 3.32, "ωB97M-V": 5.52}, "agreement": "The 4 methods with dispersion agree on the sign, and span 0.94 eV, or 16% of r²SCAN+rVV10's value. RPBE, without dispersion, has the same sign as r²SCAN+rVV10."}, {"quantity": "energy of the whole removal from this site", "definition": "[the starting surface] + 3 H₂O → [the surface without its Al atom and 3 F] + Al(OH)₃ + 3 HF", "eV": {"r²SCAN+rVV10": 7.21, "HSE06-D3(BJ)": 6.68, "rev-vdW-DF2": 6.22, "RPBE": 4.79, "ωB97M-V": 6.92}, "agreement": "The 4 methods with dispersion agree on the sign, and span 0.99 eV, or 14% of r²SCAN+rVV10's value. RPBE, without dispersion, has the same sign as r²SCAN+rVV10."}, {"quantity": "energy of the vacancy's healing", "definition": "[the surface without its Al atom and 3 F] → [the surface without its Al atom and 3 F, with its other metal atoms free to change sites]", "eV": {"r²SCAN+rVV10": -0.78, "HSE06-D3(BJ)": -0.61, "rev-vdW-DF2": -0.77, "RPBE": -0.86, "ωB97M-V": -0.8}, "agreement": "The 4 methods with dispersion agree on the sign, and span 0.19 eV, or 24% of r²SCAN+rVV10's value. RPBE, without dispersion, has the same sign as r²SCAN+rVV10."}, {"quantity": "energy of the whole removal from the bulk crystal", "definition": "[one Al atom's share of the bulk crystal] + 3 H₂O → Al(OH)₃ + 3 HF", "eV": {"r²SCAN+rVV10": 4.88, "HSE06-D3(BJ)": 4.52, "rev-vdW-DF2": 4.24, "RPBE": 3.28, "ωB97M-V": 4.65}, "agreement": "The 4 methods with dispersion agree on the sign, and span 0.64 eV, or 13% of r²SCAN+rVV10's value. RPBE, without dispersion, has the same sign as r²SCAN+rVV10."}], "notes": ["In the search for the surface with 3 OH on its Al atom and 3 F fewer, the learned potential met a form 0.11 eV below its own lowest, in which a ligand was no longer bonded to the reacting atom, and which DFT didn't calculate. That form was passed over, so the state may be metastable.", "With 3 OH, 1 of the surface's own F has gone to a new site, and that state's energy includes this, on which the methods can differ much.", "The energies of leaving and removal are to the vacancy at the atom's own site. Adding the energy of healing gives them once its neighbours have moved."], "states": {"about": "All of these are r²SCAN+rVV10's, unless a key names another method. An atom's number is its place in the cell, and a bonded neighbour is any atom within about 1.3 times the sum of the covalent radii. A slab's gap and edges are those of the whole thin slab at its k-points, surface states and underside included, so they aren't the material's own. Where a molecule has no bound empty level, its LUMO is a state of its box. The dipole is the whole cell's, and is positive where its positive end is on top. Numbers differ from state to state. Positions are those of the reacting atom, its ligands and their bonded neighbours, or of the atoms around a vacancy, with the vacuum along +z.", "each": [{"state": "the starting surface", "formula": "Al₄₈F₁₄₄", "bonded_neighbours_Å": {"Al18": "F178 1.66, F65 1.84, F117 1.84, F105 1.85, F104 1.86, F61 1.90"}, "bonds_that_tie_it_to_the_surface_Å": {"Al18": [1.84, 1.84, 1.85, 1.86, 1.9]}, "bader_charges_e": {"Al18": 2.66}, "gap_eV": {"r²SCAN+rVV10": 6.76, "HSE06-D3(BJ)": 8.2}, "band_edges_from_the_vacuum_eV": {"r²SCAN+rVV10": {"highest_filled": -10.18, "lowest_empty": -3.42}, "HSE06-D3(BJ)": {"highest_filled": -11.37, "lowest_empty": -3.17}}, "dipole_e_Å": 0.0, "positions_Å": "Al18 10.82 0.39 14.92; F61 11.07 0.01 13.07; F65 12.62 0.09 15.10; F104 11.20 2.14 14.41; F105 9.06 0.62 14.42; F117 10.52 -1.41 15.13; F178 10.53 0.81 16.50"}, {"state": "the surface with 2 OH on its Al atom and 2 F fewer", "formula": "Al₄₈H₂O₂F₁₄₂", "other_starts_relaxed_by_dft_lie_higher_by_eV": [0.32, 0.4], "bonded_neighbours_Å": {"Al18": "F176 1.68, F103 1.87, F104 1.91, F61 1.93, O191 1.88, O193 1.91"}, "bonds_that_tie_it_to_the_surface_Å": {"Al18": [1.87, 1.91, 1.93]}, "ligands'_bonds_to_metal_atoms_Å": ["OH: O191–Al18 1.88, O191–Al47 1.78", "OH: O193–Al18 1.91, O193–Al29 1.79"], "rise_from_its_starting_place_Å": 0.08, "bader_charges_e": {"Al18": 2.64, "O191": -1.49, "O193": -1.47, "sum over the ligands": -1.68}, "gap_eV": {"r²SCAN+rVV10": 6.63, "HSE06-D3(BJ)": 8.0}, "dipole_e_Å": 0.28}, {"state": "the surface with 3 OH on its Al atom and 3 F fewer", "formula": "Al₄₈H₃O₃F₁₄₁", "other_starts_relaxed_by_dft_lie_higher_by_eV": [0.24, 0.3, 0.38], "bonded_neighbours_Å": {"Al18": "F103 1.78, F61 1.78, O192 1.84, O194 1.86, O190 1.89"}, "bonds_that_tie_it_to_the_surface_Å": {"Al18": [1.78, 1.78]}, "ligands'_bonds_to_metal_atoms_Å": ["OH: O190–Al18 1.89, O190–Al47 1.82", "OH: O192–Al18 1.84, O192–Al29 1.85", "OH: O194–Al16 1.85, O194–Al18 1.86"], "rise_from_its_starting_place_Å": -0.22, "bader_charges_e": {"Al18": 2.62, "O190": -1.5, "O192": -1.52, "O194": -1.48, "sum over the ligands": -2.55}, "gap_eV": {"r²SCAN+rVV10": 6.45, "HSE06-D3(BJ)": 7.86}, "band_edges_from_the_vacuum_eV": {"r²SCAN+rVV10": {"highest_filled": -9.58, "lowest_empty": -3.13}, "HSE06-D3(BJ)": {"highest_filled": -10.75, "lowest_empty": -2.89}}, "dipole_e_Å": 0.39, "positions_Å": "Al16 10.91 3.87 14.62; Al18 10.93 0.33 14.70; Al29 10.58 -2.97 14.55; Al47 14.29 0.39 14.50; F61 11.27 -0.02 12.98; F103 9.28 0.79 14.21; O190 12.69 -0.02 15.28; H191 12.77 -0.85 15.81; O192 10.40 -1.31 15.33; H193 9.55 -1.16 15.80; O194 11.31 2.11 15.07; H195 12.20 2.11 15.44"}, {"state": "H₂O", "formula": "H₂O", "bonded_neighbours_Å": {"H1": "O2 0.96"}, "bader_charges_e": {"H1": 0.57, "O2": -1.14}}, {"state": "HF", "formula": "HF", "bonded_neighbours_Å": {"H1": "F2 0.92"}, "bader_charges_e": {"H1": 0.72, "F2": -0.72}}, {"state": "the surface without its Al atom and 3 F", "formula": "Al₄₇F₁₄₁", "other_starts_relaxed_by_dft_lie_higher_by_eV": [0.15, 0.2, 0.44], "bonded_neighbours_Å": {"F102": "Al17 1.64", "F60": "Al3 1.68", "F101": "Al16 1.64", "F114": "Al28 1.64", "F64": "Al46 1.64", "Al28": "F114 1.64, F96 1.77, F78 1.77, F134 1.78, F180 1.89", "Al16": "F101 1.64, F174 1.75, F99 1.76, F98 1.80, F100 1.91", "Al35": "F90 1.72, F100 1.73, F103 1.73, F145 1.81, F176 1.81"}, "gap_eV": {"r²SCAN+rVV10": 6.41, "HSE06-D3(BJ)": 7.8}, "dipole_e_Å": 0.45, "positions_Å": "Al16 10.98 3.91 14.67; Al28 10.68 -3.07 14.68; Al35 7.49 3.81 14.68; F60 11.13 -0.07 12.99; F64 13.54 -0.17 16.00; F101 11.34 2.49 15.40; F102 8.86 0.47 15.27; F114 10.93 -2.30 16.10"}, {"state": "Al(OH)₃", "formula": "AlH₃O₃", "other_starts_relaxed_by_dft_lie_higher_by_eV": [0.06], "bonded_neighbours_Å": {"Al1": "O6 1.69, O4 1.69, O2 1.69"}, "bader_charges_e": {"Al1": 2.55, "O2": -1.44, "O4": -1.44, "O6": -1.44}, "homo_lumo_gap_eV": {"r²SCAN+rVV10": 6.64, "HSE06-D3(BJ)": 7.45}, "positions_Å": "Al1 8.72 7.67 8.20; O2 10.29 7.19 8.57; H3 10.50 6.42 9.10; O4 7.41 6.78 8.77; H5 6.50 7.01 8.59; O6 8.45 9.05 7.26; H7 9.16 9.59 6.91"}, {"state": "AlF₃", "formula": "AlF₃", "bonded_neighbours_Å": {"Al1": "F4 1.63, F3 1.63, F2 1.63"}, "bader_charges_e": {"Al1": 2.6, "F4": -0.87}}, {"state": "the surface without its Al atom and 3 F, with its other metal atoms free to change sites", "formula": "Al₄₇F₁₄₁", "other_starts_relaxed_by_dft_lie_higher_by_eV": [0.31, 0.48, 0.61, 0.78, 0.84], "bonded_neighbours_Å": {"F64": "Al46 1.63", "Al46": "F64 1.63, F144 1.77, F167 1.80, F103 1.81, F60 1.89", "F103": "Al16 1.78, Al46 1.81", "F60": "Al3 1.78, Al46 1.89", "F115": "Al28 1.64", "Al47": "F173 1.66, F157 1.76, F78 1.77, F164 1.79, F169 1.84", "Al17": "F149 1.77, F105 1.78, F104 1.82, F143 1.90, F136 1.93, F150 1.97", "Al34": "F177 1.63, F175 1.81, F162 1.82, F180 1.83, F149 1.84"}, "gap_eV": {"r²SCAN+rVV10": 6.68, "HSE06-D3(BJ)": 8.1}, "dipole_e_Å": 0.27}]}, "run_times": ["r²SCAN+rVV10 relaxation in our DFT code, with the learned potential PET-MAD choosing the steps, 18 runs (188 to 195 atoms): 61 to 1,163 s each on 16 vCPUs (AMD EPYC, AMD EPYC 9755, Intel Xeon).", "r²SCAN+rVV10 single point in our DFT code, with a search for lower electronic states, 18 runs (188 to 195 atoms): 74 to 212 s each on 16 vCPUs (AMD EPYC, AMD EPYC 9755, Intel Xeon 6975P-C).", "search for low forms with the learned potential PET-MAD and D3(BJ), 9 runs (188 to 195 atoms): 2,021 to 5,615 s each on 16 vCPUs (AMD EPYC, Intel Xeon).", "search for low forms with the learned potential PET-MAD and D3(BJ) (192 atoms): 3,108 s on 32 vCPUs (Intel Xeon).", "rev-vdW-DF2 single point in our DFT code, with a search for lower electronic states, 5 runs (188 to 195 atoms): 55 to 157 s each on 16 vCPUs (AMD EPYC, AMD EPYC 9755).", "RPBE single point in our DFT code, with a search for lower electronic states, 5 runs (188 to 195 atoms): 40 to 156 s each on 16 vCPUs (AMD EPYC, AMD EPYC 9755).", "HSE06-D3(BJ) single point in our DFT code, with a search for lower electronic states (192 atoms): 16 s on one H200.", "ωB97M-V single point in our DFT code, with a search for lower electronic states (192 atoms): 45 s on one H200.", "HSE06-D3(BJ) single point in our DFT code, with a search for lower electronic states, 4 runs (188 to 195 atoms): 19 to 25 s each on one H100.", "ωB97M-V single point in our DFT code, with a search for lower electronic states, 4 runs (188 to 195 atoms): 45 to 51 s each on one H100.", "search for a molecule's low forms with the learned potential OrbMol-v2, 4 runs (2 to 7 atoms): 8 to 21 s each on 8 vCPUs (AMD EPYC).", "r²SCAN+rVV10 relaxation of a molecule in our DFT code, with the learned potential OrbMol-v2 choosing the steps, 5 runs (2 to 7 atoms): 12 to 35 s each on 16 vCPUs (AMD EPYC, Intel Xeon).", "r²SCAN+rVV10 single point of a molecule in our DFT code, with a search for lower electronic states, 5 runs (2 to 7 atoms): 29 to 91 s each on 8 vCPUs (AMD EPYC, Intel Xeon).", "rev-vdW-DF2 single point of a molecule in our DFT code, with a search for lower electronic states, 4 runs (2 to 7 atoms): 18 to 55 s each on 8 vCPUs (AMD EPYC, Intel Xeon).", "RPBE single point of a molecule in our DFT code, with a search for lower electronic states, 4 runs (2 to 7 atoms): 9 to 30 s each on 8 vCPUs (AMD EPYC, Intel Xeon).", "HSE06-D3(BJ) single point of a molecule in our DFT code, with a search for lower electronic states, 4 runs (2 to 7 atoms): 19 to 61 s each on 8 vCPUs (AMD EPYC, Intel Xeon).", "ωB97M-V single point of a molecule in our DFT code, with a search for lower electronic states, 4 runs (2 to 7 atoms): 63 to 158 s each on 8 vCPUs (AMD EPYC, Intel Xeon).", "r²SCAN+rVV10 single point of the bulk crystal in our DFT code, with a search for lower electronic states (8 atoms): 4 s on 16 vCPUs (AMD EPYC).", "rev-vdW-DF2 single point of the bulk crystal in our DFT code, with a search for lower electronic states (8 atoms): 4 s on 16 vCPUs (AMD EPYC).", "RPBE single point of the bulk crystal in our DFT code, with a search for lower electronic states (8 atoms): 3 s on 16 vCPUs (AMD EPYC).", "HSE06-D3(BJ) single point of the bulk crystal in our DFT code, with a search for lower electronic states (8 atoms): 42 s on 16 vCPUs (AMD EPYC).", "ωB97M-V single point of the bulk crystal in our DFT code, with a search for lower electronic states (8 atoms): 23 s on one H200."]}